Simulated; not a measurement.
{"formula": "MgZnTe2", "space_group": "P-4m2", "property": "piezoelectric response", "method": {"name": "r²SCAN+rVV10, from the Berry phases and stresses of strained cells, the Born charges and the vibrations at Γ, at 0 K, with the response to a field in r²SCAN", "program": "dft", "known_error": "In our tests of r²SCAN on three crystals like wurtzite, d₃₃ was 2 to 20% from the measured one, and a soft crystal's coefficients, or those whose electrons' and atoms' parts largely cancel, can be much further off."}, "notes": ["The coefficients are the independent ones of one domain, in Voigt's notation, with x along a and y in the plane of a and b. e is for a held strain, and d for a free crystal. Both change sign in the inverted crystal.", "The values leave out spin–orbit coupling.", "The remaining notes are on the crystal's structure and ground state.", "The gap in r²SCAN+rVV10 is typically 20 to 30% too narrow, by our tests.", "With spin–orbit coupling a gap in r²SCAN+rVV10 is usually too narrow, so it needn't be nearer the real one than the gap without."], "caution": "Some of these results are doubtful; see the notes after them.", "values": {"largest_longitudinal_e_C_per_m2": 0.06, "largest_longitudinal_d_pC_per_N": 1.3, "largest_shear_d_pC_per_N": 2.8, "size_of_hydrostatic_d_pC_per_N": 0.0, "largest_longitudinal_g_mV_m_per_N": 17.1, "largest_thickness_coupling_k2_percent": 0.1, "largest_shear_thickness_coupling_k2_percent": 0.2, "largest_clamped_film_e31f_C_per_m2": 0.06, "largest_harvesting_figure_GPa": 0.05, "e_C_per_m2": {"e15": -0.06, "e31": -0.04}, "d_pC_per_N": {"d15": -2.8, "d31": -0.7}, "elastic_constants_GPa": {"C11": 73.8, "C12": 22.1, "C13": 37.2, "C33": 62.3, "C44": 22.6, "C66": 10.3}}, "structure": {"cell": {"a": 4.409, "c": 6.319}, "sites": [["Mg", "1a", 0, 0, 0], ["Zn", "1c", 0.5, 0.5, 0.5], ["Te", "2g", 0, 0.5, 0.2651]], "relaxed_in": "r²SCAN+rVV10", "starting_structure": "a calculated one, made by putting other elements into a structure from the Materials Project or the Crystallography Open Database and relaxing it with the learned potential PET-OMat"}, "ground_state": {"method": "r²SCAN+rVV10", "program": "dft", "energy_above_hull_meV_per_atom": 21, "magnetic_order": "none"}, "notes_on_the_results": {"notes": ["The longitudinal e is largest in size along (x, y, z) = (0.82, 0.00, 0.58), at −0.06 C/m². Of that, +0.61 comes from the electrons with the atoms held, and −0.67 from the atoms' shifts.", "A plate's most nearly longitudinal thickness vibration has a coupling k² of up to 0.1%, with the plate's normal along (x, y, z) = (0.81, 0.00, 0.58). Along it, the static permittivity with the cell held is 8.8, and the stiffness against stretching is 76 GPa. A shear thickness vibration's k² is up to 0.2%, with the normal along a. Its motion is along (x, y, z) = (0.00, 0.00, 1.00), with an e of 0.06 C/m² in size and a stiffness at zero field of 22.6 GPa. The static permittivity along that normal is 8.9.", "In a film that its substrate holds in the plane, the transverse coefficient e₃₁,f, which is the charge on its faces for a stretch in the plane, is up to 0.06 C/m² in size, with the film's normal along (x, y, z) = (0.81, 0.00, 0.58). With that normal, e₃₁,f is +0.06 C/m² for a stretch along (x, y, z) = (−0.58, 0.00, 0.81), against +0.05 for one across that. Of the +0.06, −0.55 comes from the electrons with the atoms held, and +0.61 from the atoms' shifts, to which the vibration at 249 cm⁻¹ (83% Mg and 17% Te, by kinetic energy) gives +0.32. The harvesting figure e₃₁,f²/ε is up to 0.05 GPa, with the normal along (x, y, z) = (0.81, 0.00, 0.58), where the film's relative permittivity is 8.8.", "In size, the largest longitudinal d is 1.3 pC/N, along (x, y, z) = (0.82, 0.00, 0.58). The largest voltage coefficient g of a plate with electrodes on its faces, which is d over the free crystal's permittivity, both along its normal, is 17.1 mV m/N, along (x, y, z) = (0.81, 0.00, 0.58). The largest shear coefficient of any cut is 2.8 pC/N in size, with the field along a, and the shear in a plane that contains the field. The crystal isn't polar, so an equal pressure on all sides gives no polarisation.", "No total e here reaches 0.1 C/m², and two programs' values can differ by 0.02 C/m², so e and the figures that follow from it are rough.", "The remaining notes are on the crystal's structure and ground state.", "Another structure of this formula, one from Alexandria in space group I-42d, lies 6 meV per atom below the crystal."]}, "run_times": {"this_property": ["r²SCAN+rVV10 finite-difference Γ-point phonons with their ground state (4 atoms, 108 k-points): 22 s on 4 vCPUs (AMD EPYC).", "r²SCAN DFPT permittivity and Born charges with their ground state (4 atoms, 108 k-points, 500-point k-mesh for the density and further k-points of its own for the field's response): 49 s on 4 vCPUs (Intel Xeon 6975P-C).", "r²SCAN+rVV10 single point with Berry-phase polarisation, 5 runs (4 atoms, 144 k-points): 8 to 12 s each on 4 vCPUs (AMD EPYC), summing to 52 s.", "Together these used 8.2 vCPU-minutes."]}}